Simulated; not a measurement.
{"formula": "RbTl2NbBr8", "space_group": "P2/m", "property": "spin–orbit splittings at the band edges", "method": {"name": "r²SCAN with spin–orbit coupling", "program": "dft", "known_error": "In our tests on 11 semiconductors with no atom heavier than tellurium, r²SCAN's split-off energies were typically 5% under the measured ones (in Carrier and Wei, arXiv:cond-mat/0403409), while its gaps are usually too narrow, and its spin splittings have had only one test against measurement (Sakano et al., arXiv:1205.3005)."}, "notes": ["The bands, and so the gap, were made self-consistent with spin–orbit coupling, with no atom moved.", "The crystal has an inversion, which with time reversal keeps every level twofold, so no band's spins are split.", "Coordinates of k are in the reciprocal axes of the conventional cell."], "caution": "The crystal's structure or ground state is in some doubt; see the notes after the results.", "values": {"r²SCAN_gap_without_the_coupling_eV": 0.76, "r²SCAN_gap_with_the_coupling_eV": 0.74, "valence_top_at": "Γ", "conduction_bottom_at": "zone-boundary point k = (0.5, 0.5, 0)", "valence_spin_splitting_meV": 0, "valence_spin_splitting_coefficient_α_eV_Å": 0, "conduction_spin_splitting_meV": 0, "conduction_spin_splitting_coefficient_α_eV_Å": 0}, "structure": {"cell": {"a": 6.199, "b": 9.725, "c": 7.587, "beta": 114.48}, "sites": [["Rb", "1a", 0, 0, 0], ["Tl", "2k", 0, 0.2317, 0.5], ["Nb", "1b", 0, 0.5, 0], ["Br", "2m", 0.3283, 0, 0.7207], ["Br", "2n", 0.2275, 0.5, 0.7937], ["Br", "4o", 0.271, 0.3143, 0.2174]], "relaxed_in": "r²SCAN+rVV10", "starting_structure": "a calculated one from the Alexandria database"}, "ground_state": {"method": "r²SCAN+rVV10", "program": "dft", "energy_above_hull_meV_per_atom": 68, "magnetic_order": "none"}, "notes_on_the_results": {"notes": ["Without the coupling, neither edge is a threefold level that lies clear of the other bands, so no split-off energy is given.", "The remaining notes are on the crystal's structure and ground state.", "The crystal's strongest bonds, judged by their lengths, formed layers before its relaxation, and now form a three-dimensional network.", "At its size, the gap in r²SCAN+rVV10 is typically 20 to 40% too narrow, by our tests, and can be under half the real one."]}, "run_times": {"this_property": ["r²SCAN single point, 2 runs (12 atoms): 17 s (24 k-points) and 33 s (100 k-points) on 4 vCPUs (Intel Xeon).", "r²SCAN single point with band energies, 2 runs (12 atoms, 60 k-points): 13 s (bands at 34 k-points) and 15 s (bands at 123 k-points) on 16 vCPUs (Intel Xeon).", "r²SCAN+SOC single point with band energies (12 atoms, 40 k-points, with a search for the band edges over many further k-points): 21 s on 16 vCPUs (Intel Xeon).", "Together these used 16 vCPU-minutes."]}}